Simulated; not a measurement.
{"formula": "LaWMoSi2C", "space_group": "Pmmm", "property": "optical response and colour of a metal", "method": {"name": "r²SCAN", "program": "dft", "known_error": "In our tests on 21 metals, its reflectance near 633 nm missed the measured one by 4 percentage points in the median, but by 19 to 28 in copper, TiN and AuAl₂, and in an earlier test by 38 in VN."}, "notes": ["The spectrum is that of independent particles, without local fields or spin–orbit coupling. The free electrons' damping isn't calculated, but taken as 0.1 eV. The transitions between bands are smeared by 0.1 eV, and their lifetimes, which would smooth peaks and dips, are left out.", "A reflectance is a flat surface's at normal incidence, and the colour is that of its mirror reflection in daylight. They and ε are means over polarisations. The film is free-standing and has that mean ε, and the sunlight is AM1.5G. The sphere is far smaller than the wavelength, and a value for a range is a mean over photon energy. The dip is the lowest clear local minimum from 390 to 750 nm, and its place is only rough.", "r²SCAN misplaces the f levels of La, so the transitions from or to them are unreliable.", "The lowest plasmon is taken as the first energy at which ε₁ rises through zero with an ε₂ under 2, or under 5 if that zero is sharp. The strongest peak of energy loss can lie far higher. Over 8 eV ε₁ often grazes zero, so the plasmon can be many eV wide, and another zero could have counted. Its energy hasn't been tested against measurement."], "structure": {"cell": {"a": 4.225, "b": 4.24, "c": 5.487}, "sites": [["La", "1a", 0, 0, 0], ["W", "1d", 0.5, 0, 0.5], ["Mo", "1g", 0, 0.5, 0.5], ["Si", "2t", 0.5, 0.5, 0.2244], ["C", "1c", 0, 0, 0.5]], "relaxed_in": "r²SCAN", "starting_structure": "a calculated one from the Open Quantum Materials Database"}, "values": {"unscreened_plasma_energy_of_free_electrons_eV": 3.91, "least_unscreened_plasma_energy_over_polarisations_eV": 3.47, "polarisation_of_plasmon_and_onset": "along b", "lowest_plasmon_eV": 16.53, "interband_onset_eV": null, "reflectance_percent": {"450 nm": 45, "550 nm": 52, "633 nm": 55, "650 nm": 55}, "permittivity_at_633_nm": {"ε1": 3.0, "ε2": 24}, "dip_in_reflectance": {"wavelength_nm": 470, "reflectance_percent": 45}, "interband_ε2": {"0.5 eV": 33, "0.75 eV": 27, "1 eV": 25, "1.25 eV": 23, "1.5 eV": 22, "2 eV": 23, "3 eV": 15, "5 eV": 9.8}, "colour_CIELAB": {"L*": 77, "a*": 1, "b*": 7, "C*": 7}, "sunlight_absorbed_by_an_opaque_piece_percent": 47, "daylight_through_a_10_nm_film_percent": 23, "width_of_hyperbolic_range_eV": 0.0, "absorption_of_a_small_sphere_in_water_um2_per_um3": {"400 to 700 nm": 13, "700 to 1350 nm": 4.9}, "mean_interband_ε2_from_800_to_2500_nm": 25}, "ground_state": {"method": "r²SCAN", "program": "dft", "energy_above_hull_meV_per_atom": 8, "magnetic_order": "none"}, "notes_on_the_results": {"notes": ["The free electrons' plasma energy is 3.91 eV (4.1 along a, 4.1 along b and 3.5 along c). The plasmon is given for light polarised along b, where the crystal conducts best. That polarisation's ε₁ first rises through zero at 0.93 eV, but with an ε₂ of 28 that is too damped to count as a plasmon. The lowest zero that is sharp, or has little loss, is the plasmon at 16.53 eV.", "For light polarised along b, the ε₂ of the transitions between bands is already over 1 at 0.3 eV, the lowest energy that is looked at, so no onset is given. A clear window, in which it stays under 1 just above the plasmon, is looked for only where the plasmon lies under 5 eV.", "At 633 nm, depending on the polarisation, it reflects 53% along a, 55% along b and 56% along c, a contrast of 2 points by the unrounded values.", "The absorption of a small sphere of it in water has no strong, clear peak between 0.5 and 5 eV, but rises to 52 μm² per μm³ by 5 eV. The sphere's plasmon needs ε₁ near −3.5 and a small ε₂.", "From 3.24 eV to 4.33 eV, ε₁ is negative for one polarisation and positive for another, and that is the widest of several such stretches. But to count as hyperbolic it has to be larger in size than ε₂ in both, and no such range is 0.05 eV wide. Within that stretch it comes nearest at 3.52 eV, where ε is −2.6 + 15i along a, 1.3 + 16i along b and 3.7 + 19i along c."]}, "run_times": {"this_property": ["r²SCAN single point with independent-particle optics (6 atoms, 560 k-points, 140-point k-mesh for the optics, 79 bands, k·p interpolation between the k-points): 36 s on 4 vCPUs (AMD EPYC)."]}}